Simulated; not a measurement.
{"formula": "Fe3Ge", "space_group": "P6_3/mmc", "property": "phonon-limited electrical resistivity", "method": {"name": "Harmonic phonons and their coupling to each spin's electrons by linear response in PBEsol, without spin–orbit coupling, and then the Boltzmann equation with the spins held in the ground state's order, whose result our own script scales to the converged plasma energies", "program": "dft", "known_error": "It leaves out magnons and disorder of the spins, and in our tests it gave 0.24 to 0.79 times the measured resistivities of seven magnets that are ordered at 300 K, and Fe's current a polarisation of 21%, against 77% measured in a film (arXiv:2412.20531)."}, "notes": ["The mesh of phonons stands for a supercell 12 Å wide.", "The resistivity that is given without an axis is the inverse of the conductivity's mean over directions, any mean free path is a mean too, and each plasma energy a root mean square.", "Magnons and disorder of the spins are left out. They add to the resistivity and mix the two spins' currents, the more so the nearer the ordering temperature is, which isn't calculated here.", "A magnet's phonons are interpolated plainly, with no correction from the mesh for the Fermi surface, which can put λ a fifth or more off.", "These numbers are for spins that are held in order, which can itself make directions differ. If the real crystal orders only below 300 K, or not at all, then at 300 K its current isn't polarised, and any disordered moments may scatter more than the phonons do.", "It's in PBEsol since the DFT code's linear response in r²SCAN doesn't take magnets.", "The remaining notes are on the crystal's structure and ground state.", "A real form can lie above another if it is made at high pressure or temperature. DFT can also misrank two forms, as r²SCAN puts rutile above anatase, and hcp Co above bcc.", "r²SCAN puts the magnetic metals Cr, Fe and Co too low in energy beside many of their compounds, so one that has been made can seem unstable, most of all where that element is among its competing phases.", "r²SCAN can give a metal moments that are too large, or that the real one lacks, and can choose the wrong order."], "caution": "Some of these results are doubtful; see the notes after them.", "structure": {"cell": {"a": 5.175, "c": 4.231}, "sites": [["Fe", "6h", 0.8392, 0.6784, 0.25], ["Ge", "2c", "1/3", "2/3", 0.25]], "relaxed_in": "r²SCAN", "starting_structure": "a measured one from the Crystallography Open Database"}, "values": {"resistivity_300K_microohm_cm": 19, "resistivity_by_axis_300K_microohm_cm": {"a": 31, "c": 11}, "current_weighted_mean_free_path_300K_nm": 8.9, "currents_spin_polarisation_towards_the_majority_percent": 55, "largest_size_of_that_polarisation_along_any_direction_percent": 65, "carriers_by_spin": {"majority": {"plasma_energy_eV": 3.1, "states_at_fermi_level_per_eV_per_atom": 0.22, "electron_phonon_coupling_lambda": 0.2, "transport_electron_phonon_coupling": 0.21}, "minority": {"plasma_energy_eV": 2.5, "states_at_fermi_level_per_eV_per_atom": 0.35, "electron_phonon_coupling_lambda": 0.47, "transport_electron_phonon_coupling": 0.46}}}, "measured": ["The measured Curie temperature is 640 K, by magnetisation and Mössbauer measurements (Drijver et al., Journal of Physics F: Metal Physics, 1976)."], "ground_state": {"method": "r²SCAN", "program": "dft", "energy_above_hull_meV_per_atom": 37, "magnetic_order": "ferromagnetic"}, "notes_on_the_results": {"notes": ["The values aren't for the structure given, but for the one to which it relaxes again in PBEsol, where its volume is 6.6% smaller. The moments within its atoms' spheres are 22% below the ground state's, and its net moment is 6.15 μB per formula unit, against the ground state's 7.64.", "The current is shared between the spins by Ziman's formula, as if only phonons scattered, and no collision flipped a spin. Its polarisation is then +55% in the mean over directions, and runs from +41% to +65% with the direction.", "Any mean free path isn't scaled to the converged plasma energies, and its convergence wasn't checked. With an eighth of the points on the mesh for the Fermi surface, the resistivity differs by up to 3%. For any spin that carries much of the current, the full mesh's density of states is within 3% of the converged one. The phonons' own mesh wasn't refined. The phonons were calculated directly at none of the wavevectors that would double the primitive cell, so an instability there could be missed.", "The remaining notes are on the crystal's structure and ground state.", "The crystal lies 37 meV per atom above another structure of this formula, one from the Materials Project in space group Pm-3m."]}, "run_times": {"this_property": ["PBEsol single point, 2 runs (8 atoms, spin-polarised): 9 s (150 k-points) and 20 s (1,200 k-points) on 4 vCPUs (AMD EPYC).", "PBEsol relaxation (8 atoms, 441 k-points, spin-polarised, 6 steps): 16 s on 4 vCPUs (AMD EPYC).", "PBEsol DFPT electron–phonon coupling with its ground state and Boltzmann resistivity (8 atoms, 9×9×9 k-mesh, 3×3×3 q-mesh, 20×20×20 fine k- and q-mesh, spin-polarised): 51 min on 60 vCPUs (Intel Xeon).", "Together these used 51 vCPU-hours."]}}